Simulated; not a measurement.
{"formula": "C5H5AgClN5O4", "space_group": "P-1", "property": "relaxed structure and formation energy", "method": {"name": "r²SCAN+rVV10", "program": "dft", "known_error": "On molecular and organic crystals with hydrogen in our tests, none with a Hubbard U, it put 14 formation energies 0.1 eV per atom below their measured enthalpies, and made volumes 5% too small, on average. Its competing phases and elements may have used any of our builds. Put on one zero, their energies agreed within 0.13 meV per atom in nine of ten, but about one magnetic run in fifty ended in another state."}, "notes": ["The hull is built from a list of measured and predicted phases of these elements, in the same method. Most of those were relaxed by a learned potential and then loosely by DFT, which in a few left the potential's cell as it was.", "In our tests the cohesive energies of 22 transition metals missed by 0.4 eV per atom on average, and a compound carries its elements' errors in proportion.", "The formation energy leaves out zero-point energy, which matters with so much hydrogen, and in our tests those of compounds rich in N–H bonds lay 0.06 to 0.19 eV per atom below their measured enthalpies.", "The cohesive energy is relative to free atoms, and not to free molecules.", "An organic compound can lie far above the hull and still keep, since its bonds change only over high barriers.", "The groups are judged by their atoms' distances, and leave out bonds to metals.", "A label such as C1 counts that element's sites, in the structure's order.", "The formation energy is relative to fcc Ag, graphite, O₂ molecules, N₂ molecules, H₂ molecules and Cl₂ molecules.", "Our list of phases has no other structure of this formula, so none was compared.", "r²SCAN+rVV10 puts Cu's and Ag's filled d levels too high, so such a compound's gap is typically 0.6 to 1.1 eV too narrow, and can close."], "structure": {"cell": {"a": 5.799, "b": 8.164, "c": 10.181, "alpha": 109.66, "beta": 92.54, "gamma": 102.9}, "sites": [["Ag", "2i", 0.0062, 0.431, 0.1135], ["C", "2i", 0.3142, 0.3212, 0.8751], ["C", "2i", 0.3217, 0.3889, 0.6765], ["C", "2i", 0.4019, 0.2133, 0.0287], ["C", "2i", 0.4277, 0.796, 0.2906], ["C", "2i", 0.4866, 0.2919, 0.6285], ["O", "2i", 0.0127, 0.9226, 0.8064], ["O", "2i", 0.0424, 0.8719, 0.5662], ["O", "2i", 0.0996, 0.3747, 0.3592], ["O", "2i", 0.3081, 0.7844, 0.6968], ["N", "2i", 0.2321, 0.4059, 0.7991], ["N", "2i", 0.2624, 0.3135, 1.0001], ["N", "2i", 0.2718, 0.894, 0.3218], ["N", "2i", 0.4597, 0.8418, 0.0673], ["N", "2i", 0.4805, 0.2257, 0.8338], ["H", "2i", 0.1938, 0.9054, 0.4105], ["H", "2i", 0.2186, 0.9507, 0.2551], ["H", "2i", 0.2552, 0.457, 0.6142], ["H", "2i", 0.4024, 0.1808, 0.1229], ["H", "2i", 0.4507, 0.718, 0.4717], ["Cl", "2i", 0.0669, 0.8006, 0.6775]], "relaxed_in": "r²SCAN+rVV10", "before_relaxation": {"source": "a measured one from the Crystallography Open Database", "space_group": "P-1", "cell": {"a": 5.789, "b": 8.389, "c": 10.138, "alpha": 109.41, "beta": 91.77, "gamma": 102.57}, "sites": [["Ag", "2i", 0.0095, 0.4317, 0.1164], ["C", "2i", 0.3136, 0.3273, 0.8738], ["C", "2i", 0.3247, 0.391, 0.6763], ["C", "2i", 0.4025, 0.2194, 0.0263], ["C", "2i", 0.4288, 0.7926, 0.2919], ["C", "2i", 0.4872, 0.2965, 0.6325], ["O", "2i", 0.0154, 0.9276, 0.8068], ["O", "2i", 0.0481, 0.8699, 0.5675], ["O", "2i", 0.0957, 0.3595, 0.3521], ["O", "2i", 0.3043, 0.7868, 0.7], ["N", "2i", 0.2328, 0.4106, 0.8002], ["N", "2i", 0.2653, 0.3169, 0.9982], ["N", "2i", 0.27, 0.8892, 0.3175], ["N", "2i", 0.4551, 0.8384, 0.067], ["N", "2i", 0.4802, 0.2299, 0.8314], ["H", "2i", 0.19, 0.884, 0.384], ["H", "2i", 0.219, 0.923, 0.253], ["H", "2i", 0.2736, 0.4452, 0.6184], ["H", "2i", 0.397, 0.1938, 0.1088], ["H", "2i", 0.4547, 0.7087, 0.4529], ["Cl", "2i", 0.0676, 0.8053, 0.68]]}}, "values": {"formation_energy_eV_per_atom": -0.072, "energy_above_hull_meV_per_atom": 570, "cohesive_energy_eV_per_atom": 4.36, "band_gap_eV": 3.33, "gap_is_direct": true, "least_direct_gap_eV": 3.33, "density_g_per_cm3": 2.59, "volume_Å3_per_atom": 10.44, "magnetic_order": "none", "covalent_groups_of_non_metals_per_formula_unit": {"C5H5N5": 1, "ClO4": 1}, "dimensions_of_bonding": 0, "is_polar": false, "nearest_neighbours_Å": {"N–H": 1.01, "C–H": 1.08, "C–N": 1.32, "N–N": 1.37, "O–Cl": 1.44, "Ag–N": 2.12}, "neighbours": {"Ag": "2 N at 2.12 and 2.15 Å (166° apart), 1 O at 2.74 Å and 1 Ag at 2.90 Å [AgN₂O, flat, with angles of 93, 99 and 166°; 1 more O at 3.23 Å]", "C1": "3 N (1 at 1.33, 1 at 1.34 and 1 at 1.37 Å)", "C2": "1 H at 1.08 Å, 1 N at 1.35 Å and 1 C at 1.38 Å (N–C–C 124°)", "C3": "1 H at 1.08 Å and 2 N at 1.32 and 1.36 Å (N–C–N 115°)", "C4": "2 N at 1.32 and 1.37 Å and 1 C at 1.40 Å", "C5": "1 H at 1.08 Å and 2 C at 1.38 and 1.40 Å (C–C–C 120°)", "O1, O2 and O4": "1 Cl at 1.44 to 1.45 Å", "O3": "1 Cl at 1.45 Å and 1 Ag at 2.74 Å (Cl–O–Ag 98°)", "N1 and N2": "2 C at 1.33 to 1.36 Å (104 to 115° apart) and 1 Ag at 2.12 to 2.15 Å", "N3": "2 H at 1.01 Å (119° apart) and 1 C at 1.32 Å", "N4": "1 C at 1.32 Å and 1 N at 1.37 Å (C–N–N 102°)", "N5": "1 N at 1.37 Å and 2 C at 1.37 Å", "H1": "1 N at 1.01 Å, facing 1 O at 1.91 Å (N–H···O 167°)", "H2": "1 N at 1.01 Å, facing 1 O at 2.06 Å (N–H···O 150°)", "H3, H4 and H5": "1 C at 1.08 Å", "Cl": "4 O (1 at 1.44 and 3 at 1.45 Å)"}, "shortest_distances_of_other_pairs_Å": {"Ag–C": 3.02}, "lowest_mixture_of_other_formulas": [{"formula": "C3H3O3N3", "space_group": "C2/c", "share_of_atoms": 0.762, "formation_energy_eV_per_atom": -0.711, "structure_is_from": "the Materials Project"}, {"formula": "AgCl", "space_group": "Fm-3m", "share_of_atoms": 0.071, "formation_energy_eV_per_atom": -0.673, "structure_is_from": "the Materials Project"}, {"formula": "NH4Cl", "space_group": "P-43m", "share_of_atoms": 0.071, "formation_energy_eV_per_atom": -0.706, "structure_is_from": "the Materials Project"}, {"formula": "C", "share_of_atoms": 0.048}, {"formula": "N2", "space_group": "P4_2/mnm", "share_of_atoms": 0.036, "formation_energy_eV_per_atom": -0.047, "structure_is_from": "the Materials Project"}, {"formula": "Ag", "share_of_atoms": 0.012}], "energy_above_that_mixture_meV_per_atom": 570}, "measured": ["Measured at 113 K: a = 5.789 Å, b = 8.389 Å, c = 10.138 Å, α = 109.41°, β = 91.77° and γ = 102.57° (Caballero et al., Dalton transactions, 2011; COD 7017149). The relaxed volume is 2.6% smaller. In the measured cell, the relaxed fractional coordinates put every atom but H within 0.12 Å of its measured place, and every H within 0.27 Å. A measured place of H is often rough, above all where it was found with X-rays, which hardly see H and put it too near the atom that it is bonded to.", "Measured: volume 10.72 Å³/atom (113 K, diffraction)."], "notes_on_the_results": {"notes": ["DFT reaches this structure both by itself and after a learned potential has taken the relaxation's first steps. No distortion of lower symmetry was looked for, except any that an order of spins or orbitals brings, so the crystal may be unstable against one.", "Through its 1 O and 2 N, Ag shares a corner with 1 Cl. Through its 4 O, Cl shares a corner with 1 Ag. That count leaves out C.", "The strongest bonds, judged by their lengths, form separate Ag₂C₁₀N₁₀H₁₀ and ClO₄ groups, and the shortest contact between those is O–H at 1.91 Å. Between atoms other than H it is Ag–O at 2.74 Å.", "No moments survive from a start with parallel spins.", "The band gap is direct, at the zone-boundary point k = (0, 0.5, 0). The valence bands are as high at the zone-boundary point k = (0, 0.5, −0.5), to within 0.01 eV. Here k is in the reciprocal axes of the conventional cell."]}, "run_times": {"relaxation_and_ground_state": ["The learned potential PET-MAD, first guess at the structure, which DFT may not use (42 atoms): 30 s on 4 vCPUs (AMD EPYC).", "r²SCAN+rVV10 single point, 2 runs (42 atoms, 24 k-points, spin-polarised): 13 to 15 s each on 16 vCPUs (AMD EPYC).", "r²SCAN+rVV10 relaxation, 3 runs (42 atoms): from 23 s (96 k-points, 2 steps) to 31 s (18 k-points, 11 steps) on 16 vCPUs (AMD EPYC), summing to 81 s.", "r²SCAN+rVV10 single point with band energies, 2 runs (42 atoms, 24 k-points): 13 s (bands at 47 k-points) and 18 s (bands at 116 k-points) on 16 vCPUs (AMD EPYC).", "Together these used 39 vCPU-minutes."]}}